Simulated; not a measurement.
{"formula": "NiPd12Pt3", "space_group": "P4/mmm", "property": "relaxed structure and formation energy", "method": {"name": "r²SCAN", "program": "dft", "known_error": "On magnetic metals in our tests, it missed measured formation enthalpies by 0.08 eV per atom and volumes by 2% on average. Its competing phases and elements may have used any of our builds. Put on one zero, their energies agreed within 0.13 meV per atom in nine of ten, but about one magnetic run in fifty ended in another state."}, "notes": ["A learned potential took the relaxation's first steps, and DFT finished it. No distortion of lower symmetry was looked for, except any that an order of spins or orbitals brings, so the crystal may be unstable against one.", "The values with spin–orbit coupling rest on a further run, with no atom moved and the spins started along c. All the others leave it out.", "The hull is built from a list of measured and predicted phases of these elements, in the same method. Most of those were relaxed by a learned potential and then loosely by DFT, which in a few left the potential's cell as it was.", "In our tests the cohesive energies of 22 transition metals missed by 0.4 eV per atom on average, and a compound carries its elements' errors in proportion.", "The states at the Fermi level are averaged over about 0.1 eV.", "A label such as Pd1 counts that element's sites, in the structure's order.", "The formation energy is relative to ferromagnetic fcc Ni, fcc Pd (ferromagnetic in r²SCAN, unlike the real metal; the moments lower that metal by about 10 meV per Pd atom) and fcc Pt.", "Our list of phases has no other structure of this formula, so none was compared.", "r²SCAN can give a metal moments that are too large, or that the real one lacks, and can choose the wrong order."], "structure": {"cell": {"a": 3.892, "c": 15.61}, "sites": [["Ni", "1a", 0, 0, 0], ["Pd", "1c", 0.5, 0.5, 0], ["Pd", "1d", 0.5, 0.5, 0.5], ["Pd", "2h", 0.5, 0.5, 0.2459], ["Pd", "4i", 0, 0.5, 0.1192], ["Pd", "4i", 0, 0.5, 0.3734], ["Pt", "1b", 0, 0, 0.5], ["Pt", "2g", 0, 0, 0.2472]], "relaxed_in": "r²SCAN", "before_relaxation": {"source": "a calculated one from the Alexandria database", "space_group": "P4/mmm", "cell": {"a": 3.938, "c": 15.727}, "sites": [["Ni", "1a", 0, 0, 0], ["Pd", "1c", 0.5, 0.5, 0], ["Pd", "1d", 0.5, 0.5, 0.5], ["Pd", "2h", 0.5, 0.5, 0.2461], ["Pd", "4i", 0, 0.5, 0.1196], ["Pd", "4i", 0, 0.5, 0.3735], ["Pt", "1b", 0, 0, 0.5], ["Pt", "2g", 0, 0, 0.2474]]}}, "values": {"formation_energy_eV_per_atom": -0.009, "energy_above_hull_meV_per_atom": 28, "cohesive_energy_eV_per_atom": 4.44, "band_gap_eV": 0.0, "states_at_fermi_level_per_eV_per_atom": 1.3, "unenhanced_sommerfeld_coefficient_mJ_per_K2_per_mol_of_atoms": 3.07, "density_g_per_cm3": 13.49, "volume_Å3_per_atom": 14.78, "magnetic_order": "ferromagnetic", "kind_of_order_is_decided_in_this_method": true, "net_moment_μB_per_formula_unit": 6.71, "formation_energy_with_spin_orbit_eV_per_atom": -0.013, "band_gap_with_spin_orbit_eV": 0.0, "states_at_fermi_level_with_spin_orbit_per_eV_per_atom": 1.36, "dimensions_of_bonding": 3, "is_polar": false, "nearest_neighbours_Å": {"Ni–Pd": 2.69, "Pd–Pd": 2.69, "Pd–Pt": 2.75}, "neighbours": {"Ni": "12 Pd (8 at 2.69 and 4 at 2.75 Å) [cuboctahedron]", "Pd1": "8 Pd at 2.69 Å and 4 Ni at 2.75 Å [cuboctahedron]", "Pd2, Pd3 and Pd5": "4 Pt at 2.75 to 2.77 Å and 8 Pd at 2.75 to 2.78 Å [cuboctahedron]", "Pd4": "2 Ni at 2.69 Å, 8 Pd (2 at 2.69, 4 at 2.75 and 2 at 2.77 Å) and 2 Pt at 2.79 Å [cuboctahedron]", "Pt1 and Pt2": "12 Pd at 2.75 to 2.79 Å [cuboctahedron]"}, "shortest_distances_of_other_pairs_Å": {"Ni–Pt": 3.86, "Ni–Ni": 3.89, "Pt–Pt": 3.89}, "lowest_mixture_of_other_formulas": [{"formula": "Pd7Pt", "space_group": "Fm-3m", "share_of_atoms": 0.5, "formation_energy_eV_per_atom": -0.015, "structure_is_from": "Alexandria"}, {"formula": "NiPd2Pt2", "space_group": "I4/mmm", "share_of_atoms": 0.312, "formation_energy_eV_per_atom": -0.096, "structure_is_by_analogy": true}, {"formula": "Pd", "share_of_atoms": 0.188}], "energy_above_that_mixture_meV_per_atom": 28}, "run_times": {"relaxation_and_ground_state": ["The learned potential PET-OMat, first guess at the structure, which DFT may not use (16 atoms): 9 s on 4 vCPUs (AMD EPYC).", "r²SCAN single point, 4 runs (16 atoms): from 26 s (243 k-points, light settings) to 86 s (200 k-points, spin-polarised, light settings) on 4 vCPUs (Intel Xeon), summing to 3.6 min.", "r²SCAN single point, 10 runs (spin-polarised): from 10 s (16 atoms, 243 k-points, light settings) to 3.5 min (32 atoms, 98 k-points, light settings) on 16 vCPUs, summing to 11 min.", "r²SCAN relaxation, 3 runs (16 atoms, spin-polarised): from 52 s (196 k-points, 5 steps) to 1.9 min (864 k-points, 4 steps) on 16 vCPUs (Intel Xeon), summing to 4.6 min.", "r²SCAN single point, 7 runs (32 atoms, spin-polarised): from 1.8 min (100 k-points, light settings) to 12 min (576 k-points) on 16 vCPUs, summing to 30 min.", "r²SCAN relaxation (32 atoms, 576 k-points, spin-polarised, 5 steps): 20 min on 16 vCPUs (Intel Xeon).", "r²SCAN single point with band energies (16 atoms, 1,152 k-points, bands at 111 k-points, spin-polarised): 3.4 min on 16 vCPUs (Intel Xeon).", "r²SCAN single point with density of states (16 atoms, 98 k-points, 784-point k-mesh for the density of states, spin-polarised): 29 s on 16 vCPUs (Intel Xeon).", "r²SCAN+SOC single point with density of states (16 atoms, 98 k-points, 784-point k-mesh for the density of states): 1.9 min on 16 vCPUs (Intel Xeon).", "Together these used 19 vCPU-hours."]}}